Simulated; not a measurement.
{"formula": "Be3Fe4Si3O12Se", "space_group": "P2", "property": "altermagnetism and spin splitting", "method": {"name": "r²SCAN+U (U = 2.5 eV on Fe)", "program": "dft", "known_error": "Its classing of a given order agreed with a second analysis for all 137 antiferromagnets in our tests, and r²SCAN overstated the largest splitting by 40% in the one metal that we set against photoemission (Yang et al., arXiv:2405.12575)."}, "notes": ["These values belong to the calculated collinear order, which may well not be the real one, and another order would have others.", "The remaining notes are on the crystal's structure and ground state.", "In our tests on oxides, the gap in r²SCAN with a U missed measured ones by 0.5 eV on average, and was about as often too wide as too narrow.", "r²SCAN+U can choose the wrong magnetic order, or give one to a crystal that really has none.", "With a U, an order of the d orbitals can distort a crystal far more than it really does."], "caution": "Some of these results are doubtful; see the notes after them.", "values": {"is_altermagnet": true, "largest_spin_moment_within_a_sphere_μB": 3.36, "wave_type": "d", "mean_splitting_in_the_top_1_eV_of_filled_states_eV": 0.008, "mean_splitting_in_the_bottom_1_eV_of_empty_states_eV": 0.007, "largest_splitting_in_those_filled_states_eV": 0.035, "is_clearly_below_other_sorts_of_order": false, "best_other_order_less_best_altermagnet_meV_per_magnetic_atom": 0.1}, "structure": {"cell": {"a": 8.254, "b": 8.272, "c": 8.267, "beta": 90.92}, "sites": [["Be", "1a", 0, 0, 0], ["Be", "1a", 0, 0.4995, 0], ["Be", "2e", 0.2501, 0.2511, 0.5014], ["Be", "2e", 0.4969, 0.7502, 0.7497], ["Fe", "2e", 0.1727, 0.93, 0.327], ["Fe", "2e", 0.1746, 0.5782, 0.6779], ["Fe", "2e", 0.3262, 0.0783, 0.8217], ["Fe", "2e", 0.3264, 0.4297, 0.1727], ["Si", "1d", 0.5, 0.4986, 0.5], ["Si", "1d", 0.5, 0.9987, 0.5], ["Si", "2e", 0.0035, 0.2506, 0.75], ["Si", "2e", 0.25, 0.7514, 0.9983], ["O", "2e", 0.0838, 0.3904, 0.1436], ["O", "2e", 0.0847, 0.1073, 0.8598], ["O", "2e", 0.1349, 0.1665, 0.3648], ["O", "2e", 0.1389, 0.6096, 0.9165], ["O", "2e", 0.1434, 0.891, 0.0855], ["O", "2e", 0.1472, 0.3348, 0.6462], ["O", "2e", 0.3526, 0.8352, 0.8541], ["O", "2e", 0.3575, 0.3902, 0.4145], ["O", "2e", 0.3606, 0.1089, 0.5832], ["O", "2e", 0.3651, 0.6663, 0.1355], ["O", "2e", 0.4157, 0.6063, 0.6404], ["O", "2e", 0.4157, 0.8899, 0.3574], ["Se", "1b", 0, 0.7529, 0.5], ["Se", "1c", 0.5, 0.2532, 0]], "relaxed_in": "r²SCAN+U (U = 2.5 eV on Fe)", "starting_structure": "a measured one from the Crystallography Open Database"}, "ground_state": {"method": "r²SCAN+U", "program": "dft", "energy_above_hull_meV_per_atom": 0, "magnetic_order": "antiferromagnetic"}, "notes_on_the_results": {"notes": ["In the calculated order, spins are opposed in all of the Fe1–Fe1 pairs at 4.07 Å and in all of the Fe4–Fe4 pairs at 4.08 Å. An element's sites are numbered as they come in the structure. The real crystal's pattern can be another.", "It is an altermagnet, of d-wave type. No translation or inversion takes one spin's atoms to the other's, but a twofold rotation does. So the two spins' bands are split, with a sign that changes across two surfaces through Γ. Of the orders that were searched, the best that isn't an altermagnet lies within 0.5 meV per Fe of it, which is too close to rank. That compares the best order of each sort on the structure and k-points of the search's rougher runs, and so leaves out what each gains by relaxing. An order that alternates from cell to cell is no altermagnet. For each of the 7 distinct ways to double the cell, the one that is most like this order was also run, with no atom moved from this order's own relaxed structure. The lowest of those, which alternates across the (010) planes, lies within 0.5 meV per Fe of it, which is too close to rank. The energy that is given for the best other order counts the lowest of the doubled cells too.", "The splittings leave out spin–orbit coupling, and are between each band and the same band of the other spin at its k-point. A mean splitting is over a mesh of 251 k-points that is skewed to keep off the planes where symmetry allows no splitting. The largest splitting found in the top 1 eV of the filled states is 0.035 eV, between −0.09 and −0.05 eV from the valence top, at a point near k = (0.4, 0.26, 0.35). Bands are paired in order of energy, which understates a splitting where they cross. Here k is in the reciprocal axes of the conventional cell.", "Its class and wave type belong to the distorted crystal, and can be others in space group P-43n, with which the relaxation began.", "The remaining notes are on the crystal's structure and ground state.", "The crystal's structure is within 0.1 Å of space group Ccc2.", "The crystal's relaxation began in space group P-43n with 46 atoms in the primitive cell, and didn't keep that symmetry."]}, "run_times": {"this_property": ["r²SCAN+U single point with band energies (46 atoms, 90 k-points, bands at 125 k-points, spin-polarised): 4.2 min on 16 vCPUs (Intel Xeon).", "r²SCAN+U single point, 8 runs (spin-polarised): from 46 s (46 atoms, 32 k-points) to 2.2 min (92 atoms, 16 k-points) on 16 vCPUs, summing to 11 min.", "Together these used 4.0 vCPU-hours."]}}